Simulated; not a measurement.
{"formula": "Cs3Na2SnP3", "space_group": "Cmce", "property": "infrared spectrum", "method": {"name": "r²SCAN+rVV10, from the harmonic vibrations at Γ and the Born charges, with the response to a field in r²SCAN", "program": "dft", "known_error": "In our tests of r²SCAN on 200 measured infrared and Raman lines of 41 crystals, half of the frequencies were within 1.6% and nine in ten within 7%, soft ones worst, but no intensity was compared with a measurement."}, "notes": ["By symmetry, the optical modes are 13Ag + 14B1g + 14B2g + 13B3g, seen in Raman spectra alone; 15B1u + 15B2u + 10B3u, seen in infrared spectra alone; and 11Au, seen in neither.", "Only a few kinds of bond are examined in naming a mode's motion, so it may also stretch others.", "The lines are at their harmonic, transverse frequencies. Stability away from Γ wasn't calculated. Intensities are areas, averaged over directions and for a mole of the formula as it's written. A relative one has the largest as 100, and is null where symmetry forbids the line. Brackets give the direction of the field that is absorbed. Only the main shares of the kinetic energy are given.", "The values leave out spin–orbit coupling.", "The remaining notes are on the crystal's structure and ground state.", "The gap in r²SCAN+rVV10 is typically 20 to 30% too narrow, by our tests."], "values": {"infrared_active_lines": 40, "strongest_line_cm-1": 213, "its_intensity_km_per_mol": 629, "total_intensity_km_per_mol": 2421, "highest_polar_longitudinal_frequency_cm-1": 313, "lines": [{"frequency_cm-1": 25, "symmetry": "Au", "relative_intensity": null, "raman_active": false, "kinetic_energy": "Cs 43%, Sn 27%, P 20%"}, {"frequency_cm-1": 26, "symmetry": "B1u (∥ c)", "relative_intensity": 0, "raman_active": false, "kinetic_energy": "Cs 48%, Sn 24%, P 18%"}, {"frequency_cm-1": 37, "symmetry": "B1g", "relative_intensity": null, "raman_active": true, "kinetic_energy": "Cs 98%"}, {"frequency_cm-1": 37, "symmetry": "B1u (∥ c)", "relative_intensity": 0, "raman_active": false, "kinetic_energy": "Cs 96%"}, {"frequency_cm-1": 39, "symmetry": "B2u (∥ b)", "relative_intensity": 0, "raman_active": false, "kinetic_energy": "Cs 96%"}, {"frequency_cm-1": 40, "symmetry": "B2g", "relative_intensity": null, "raman_active": true, "kinetic_energy": "Cs 96%"}, {"frequency_cm-1": 40, "symmetry": "Ag", "relative_intensity": null, "raman_active": true, "kinetic_energy": "Cs 99%"}, {"frequency_cm-1": 42, "symmetry": "B3g", "relative_intensity": null, "raman_active": true, "kinetic_energy": "Cs 100%"}, {"frequency_cm-1": 42, "symmetry": "B1g", "relative_intensity": null, "raman_active": true, "kinetic_energy": "Cs 94%"}, {"frequency_cm-1": 44, "symmetry": "Au", "relative_intensity": null, "raman_active": false, "kinetic_energy": "Cs 97%"}, {"frequency_cm-1": 45, "symmetry": "B2u (∥ b)", "relative_intensity": 0, "raman_active": false, "kinetic_energy": "Cs 96%"}, {"frequency_cm-1": 46, "symmetry": "Ag", "relative_intensity": null, "raman_active": true, "kinetic_energy": "Cs 99%"}, {"frequency_cm-1": 48, "symmetry": "B3u (∥ a)", "relative_intensity": 0, "raman_active": false, "kinetic_energy": "Cs 97%"}, {"frequency_cm-1": 51, "symmetry": "B2u (∥ b)", "relative_intensity": 0, "raman_active": false, "kinetic_energy": "Cs 64%, Sn 18%"}, {"frequency_cm-1": 51, "symmetry": "B2g", "relative_intensity": null, "raman_active": true, "kinetic_energy": "Cs 81%"}, {"frequency_cm-1": 52, "symmetry": "Ag", "relative_intensity": null, "raman_active": true, "kinetic_energy": "Cs 99%"}, {"frequency_cm-1": 55, "symmetry": "B1g", "relative_intensity": null, "raman_active": true, "kinetic_energy": "Cs 92%"}, {"frequency_cm-1": 55, "symmetry": "B3g", "relative_intensity": null, "raman_active": true, "kinetic_energy": "Cs 93%"}, {"frequency_cm-1": 56, "symmetry": "B3g", "relative_intensity": null, "raman_active": true, "kinetic_energy": "Cs 99%"}, {"frequency_cm-1": 57, "symmetry": "B3u (∥ a)", "relative_intensity": 5, "raman_active": false, "kinetic_energy": "Cs 77%"}, {"frequency_cm-1": 57, "symmetry": "B2g", "relative_intensity": null, "raman_active": true, "kinetic_energy": "Cs 97%"}, {"frequency_cm-1": 58, "symmetry": "B1u (∥ c)", "relative_intensity": 0, "raman_active": false, "kinetic_energy": "Cs 97%"}, {"frequency_cm-1": 59, "symmetry": "Au", "relative_intensity": null, "raman_active": false, "kinetic_energy": "Cs 95%"}, {"frequency_cm-1": 59, "symmetry": "B3u (∥ a)", "relative_intensity": 1, "raman_active": false, "kinetic_energy": "Cs 88%"}, {"frequency_cm-1": 61, "symmetry": "B3g", "relative_intensity": null, "raman_active": true, "kinetic_energy": "Cs 99%"}, {"frequency_cm-1": 62, "symmetry": "B2g", "relative_intensity": null, "raman_active": true, "kinetic_energy": "Cs 92%"}, {"frequency_cm-1": 62, "symmetry": "B1u (∥ c)", "relative_intensity": 0, "raman_active": false, "kinetic_energy": "Cs 94%"}, {"frequency_cm-1": 62, "symmetry": "B2u (∥ b)", "relative_intensity": 2, "raman_active": false, "kinetic_energy": "Cs 80%"}, {"frequency_cm-1": 65, "symmetry": "Au", "relative_intensity": null, "raman_active": false, "kinetic_energy": "Cs 96%"}, {"frequency_cm-1": 65, "symmetry": "B1g", "relative_intensity": null, "raman_active": true, "kinetic_energy": "Cs 86%"}, {"frequency_cm-1": 66, "symmetry": "B3g", "relative_intensity": null, "raman_active": true, "kinetic_energy": "Cs 97%"}, {"frequency_cm-1": 68, "symmetry": "Ag", "relative_intensity": null, "raman_active": true, "kinetic_energy": "Cs 97%"}, {"frequency_cm-1": 71, "symmetry": "Ag", "relative_intensity": null, "raman_active": true, "kinetic_energy": "Cs 99%"}, {"frequency_cm-1": 75, "symmetry": "B2u (∥ b)", "relative_intensity": 6, "raman_active": false, "kinetic_energy": "Cs 56%, Sn 20%"}, {"frequency_cm-1": 76, "symmetry": "B1u (∥ c)", "relative_intensity": 0, "raman_active": false, "kinetic_energy": "Cs 54%, Sn 25%"}, {"frequency_cm-1": 77, "symmetry": "Au", "relative_intensity": null, "raman_active": false, "kinetic_energy": "Cs 61%, Sn 25%"}, {"frequency_cm-1": 79, "symmetry": "B3u (∥ a)", "relative_intensity": 0, "raman_active": false, "kinetic_energy": "Cs 72%, Sn 21%"}, {"frequency_cm-1": 90, "symmetry": "B2g", "relative_intensity": null, "raman_active": true, "kinetic_energy": "Sn 57%, P 23%", "motion": "turns Sn₂P₆ groups"}, {"frequency_cm-1": 91, "symmetry": "B1g", "relative_intensity": null, "raman_active": true, "kinetic_energy": "Sn 52%, P 25%", "motion": "turns Sn₂P₆ groups"}, {"frequency_cm-1": 91, "symmetry": "B1u (∥ c)", "relative_intensity": 15, "raman_active": false, "kinetic_energy": "Sn 41%, Cs 38%, P 19%", "motion": "shifts Sn₂P₆ groups"}, {"frequency_cm-1": 92, "symmetry": "B2u (∥ b)", "relative_intensity": 0, "raman_active": false, "kinetic_energy": "Sn 49%, Cs 32%, P 17%", "motion": "shifts Sn₂P₆ groups"}, {"frequency_cm-1": 98, "symmetry": "B1g", "relative_intensity": null, "raman_active": true, "kinetic_energy": "Sn 63%, P 21%"}, {"frequency_cm-1": 101, "symmetry": "B2g", "relative_intensity": null, "raman_active": true, "kinetic_energy": "Sn 56%, P 22%, Cs 20%", "motion": "turns Sn₂P₆ groups"}, {"frequency_cm-1": 107, "symmetry": "B2u (∥ b)", "relative_intensity": 0, "raman_active": false, "kinetic_energy": "Na 66%, P 24%"}, {"frequency_cm-1": 108, "symmetry": "B1u (∥ c)", "relative_intensity": 1, "raman_active": false, "kinetic_energy": "Na 65%, P 24%"}, {"frequency_cm-1": 121, "symmetry": "B2u (∥ b)", "relative_intensity": 1, "raman_active": false, "kinetic_energy": "P 48%, Na 43%"}, {"frequency_cm-1": 122, "symmetry": "B1u (∥ c)", "relative_intensity": 3, "raman_active": false, "kinetic_energy": "P 54%, Na 39%"}, {"frequency_cm-1": 124, "symmetry": "Ag", "relative_intensity": null, "raman_active": true, "kinetic_energy": "Sn 75%, P 18%", "motion": "bends Sn₂P₆ groups"}, {"frequency_cm-1": 125, "symmetry": "B3g", "relative_intensity": null, "raman_active": true, "kinetic_energy": "Sn 74%, P 17%", "motion": "bends Sn₂P₆ groups"}, {"frequency_cm-1": 133, "symmetry": "B1g", "relative_intensity": null, "raman_active": true, "kinetic_energy": "Na 41%, P 30%, Sn 28%"}, {"frequency_cm-1": 133, "symmetry": "B2g", "relative_intensity": null, "raman_active": true, "kinetic_energy": "Na 39%, P 31%, Sn 29%", "motion": "bends Sn₂P₆ groups"}, {"frequency_cm-1": 133, "symmetry": "Au", "relative_intensity": null, "raman_active": false, "kinetic_energy": "Na 64%, Sn 21%"}, {"frequency_cm-1": 134, "symmetry": "B3u (∥ a)", "relative_intensity": 0, "raman_active": false, "kinetic_energy": "Na 65%, Sn 20%"}, {"frequency_cm-1": 141, "symmetry": "B1u (∥ c)", "relative_intensity": 2, "raman_active": false, "kinetic_energy": "Na 69%, P 16%"}, {"frequency_cm-1": 142, "symmetry": "Ag", "relative_intensity": null, "raman_active": true, "kinetic_energy": "P 74%, Na 25%", "motion": "turns Sn₂P₆ groups"}, {"frequency_cm-1": 142, "symmetry": "B2u (∥ b)", "relative_intensity": 2, "raman_active": false, "kinetic_energy": "Na 71%, P 15%"}, {"frequency_cm-1": 143, "symmetry": "B3g", "relative_intensity": null, "raman_active": true, "kinetic_energy": "P 73%, Na 22%", "motion": "turns Sn₂P₆ groups"}, {"frequency_cm-1": 152, "symmetry": "B2g", "relative_intensity": null, "raman_active": true, "kinetic_energy": "Na 83%"}, {"frequency_cm-1": 152, "symmetry": "B1g", "relative_intensity": null, "raman_active": true, "kinetic_energy": "Na 91%"}, {"frequency_cm-1": 154, "symmetry": "B3u (∥ a)", "relative_intensity": 0, "raman_active": false, "kinetic_energy": "P 75%, Na 20%", "motion": "bends Sn₂P₆ groups"}, {"frequency_cm-1": 154, "symmetry": "B2g", "relative_intensity": null, "raman_active": true, "kinetic_energy": "Na 48%, P 46%"}, {"frequency_cm-1": 156, "symmetry": "B1g", "relative_intensity": null, "raman_active": true, "kinetic_energy": "P 47%, Na 47%"}, {"frequency_cm-1": 158, "symmetry": "Au", "relative_intensity": null, "raman_active": false, "kinetic_energy": "P 74%, Na 19%", "motion": "bends Sn₂P₆ groups"}, {"frequency_cm-1": 164, "symmetry": "B1u (∥ c)", "relative_intensity": 0, "raman_active": false, "kinetic_energy": "P 50%, Na 36%", "motion": "bends Sn₂P₆ groups"}, {"frequency_cm-1": 167, "symmetry": "Ag", "relative_intensity": null, "raman_active": true, "kinetic_energy": "Na 79%, P 17%"}, {"frequency_cm-1": 167, "symmetry": "B3g", "relative_intensity": null, "raman_active": true, "kinetic_energy": "Na 81%"}, {"frequency_cm-1": 168, "symmetry": "B2u (∥ b)", "relative_intensity": 5, "raman_active": false, "kinetic_energy": "P 48%, Na 35%, Sn 15%", "motion": "bends Sn₂P₆ groups"}, {"frequency_cm-1": 171, "symmetry": "B2g", "relative_intensity": null, "raman_active": true, "kinetic_energy": "Na 71%, P 25%"}, {"frequency_cm-1": 174, "symmetry": "B1g", "relative_intensity": null, "raman_active": true, "kinetic_energy": "Na 64%, P 31%"}, {"frequency_cm-1": 189, "symmetry": "Ag", "relative_intensity": null, "raman_active": true, "kinetic_energy": "P 92%", "motion": "bends Sn₂P₆ groups"}, {"frequency_cm-1": 190, "symmetry": "B3g", "relative_intensity": null, "raman_active": true, "kinetic_energy": "P 93%", "motion": "bends Sn₂P₆ groups"}, {"frequency_cm-1": 191, "symmetry": "Ag", "relative_intensity": null, "raman_active": true, "kinetic_energy": "P 64%, Na 35%"}, {"frequency_cm-1": 191, "symmetry": "B3g", "relative_intensity": null, "raman_active": true, "kinetic_energy": "P 61%, Na 38%"}, {"frequency_cm-1": 192, "symmetry": "Au", "relative_intensity": null, "raman_active": false, "kinetic_energy": "P 51%, Na 49%"}, {"frequency_cm-1": 194, "symmetry": "B3u (∥ a)", "relative_intensity": 0, "raman_active": false, "kinetic_energy": "P 55%, Na 45%"}, {"frequency_cm-1": 198, "symmetry": "B2u (∥ b)", "relative_intensity": 2, "raman_active": false, "kinetic_energy": "Na 55%, P 44%"}, {"frequency_cm-1": 198, "symmetry": "B1u (∥ c)", "relative_intensity": 0, "raman_active": false, "kinetic_energy": "Na 54%, P 45%"}, {"frequency_cm-1": 201, "symmetry": "B1g", "relative_intensity": null, "raman_active": true, "kinetic_energy": "Na 60%, P 37%"}, {"frequency_cm-1": 201, "symmetry": "B2g", "relative_intensity": null, "raman_active": true, "kinetic_energy": "Na 62%, P 36%"}, {"frequency_cm-1": 209, "symmetry": "B1u (∥ c)", "relative_intensity": 6, "raman_active": false, "kinetic_energy": "Na 52%, P 47%"}, {"frequency_cm-1": 211, "symmetry": "B2u (∥ b)", "relative_intensity": 31, "raman_active": false, "kinetic_energy": "P 50%, Na 49%"}, {"frequency_cm-1": 213, "symmetry": "Au", "relative_intensity": null, "raman_active": false, "kinetic_energy": "P 56%, Na 40%"}, {"frequency_cm-1": 213, "symmetry": "B3u (∥ a)", "relative_intensity": 100, "raman_active": false, "kinetic_energy": "P 56%, Na 40%"}, {"frequency_cm-1": 218, "symmetry": "B1g", "relative_intensity": null, "raman_active": true, "kinetic_energy": "Na 60%, P 39%"}, {"frequency_cm-1": 218, "symmetry": "B2g", "relative_intensity": null, "raman_active": true, "kinetic_energy": "Na 60%, P 39%"}, {"frequency_cm-1": 224, "symmetry": "B1u (∥ c)", "relative_intensity": 3, "raman_active": false, "kinetic_energy": "P 53%, Na 45%"}, {"frequency_cm-1": 225, "symmetry": "B2u (∥ b)", "relative_intensity": 43, "raman_active": false, "kinetic_energy": "P 59%, Na 40%"}, {"frequency_cm-1": 231, "symmetry": "B3g", "relative_intensity": null, "raman_active": true, "kinetic_energy": "P 52%, Na 47%"}, {"frequency_cm-1": 232, "symmetry": "Ag", "relative_intensity": null, "raman_active": true, "kinetic_energy": "P 53%, Na 47%"}, {"frequency_cm-1": 246, "symmetry": "B2g", "relative_intensity": null, "raman_active": true, "kinetic_energy": "P 80%", "motion": "stretches Sn–P antisymmetrically"}, {"frequency_cm-1": 246, "symmetry": "B1g", "relative_intensity": null, "raman_active": true, "kinetic_energy": "P 81%", "motion": "stretches Sn–P antisymmetrically"}, {"frequency_cm-1": 257, "symmetry": "B1u (∥ c)", "relative_intensity": 9, "raman_active": false, "kinetic_energy": "P 70%, Sn 26%", "motion": "stretches Sn–P"}, {"frequency_cm-1": 258, "symmetry": "Au", "relative_intensity": null, "raman_active": false, "kinetic_energy": "P 71%, Sn 17%", "motion": "stretches Sn–P"}, {"frequency_cm-1": 262, "symmetry": "B2u (∥ b)", "relative_intensity": 28, "raman_active": false, "kinetic_energy": "P 73%, Sn 23%", "motion": "stretches Sn–P"}, {"frequency_cm-1": 264, "symmetry": "B3u (∥ a)", "relative_intensity": 46, "raman_active": false, "kinetic_energy": "P 69%, Sn 17%", "motion": "stretches Sn–P"}, {"frequency_cm-1": 274, "symmetry": "B3g", "relative_intensity": null, "raman_active": true, "kinetic_energy": "P 91%", "motion": "stretches Sn–P symmetrically"}, {"frequency_cm-1": 274, "symmetry": "Ag", "relative_intensity": null, "raman_active": true, "kinetic_energy": "P 94%", "motion": "stretches Sn–P symmetrically"}, {"frequency_cm-1": 277, "symmetry": "B2g", "relative_intensity": null, "raman_active": true, "kinetic_energy": "P 76%, Sn 20%", "motion": "stretches Sn–P antisymmetrically"}, {"frequency_cm-1": 279, "symmetry": "B1g", "relative_intensity": null, "raman_active": true, "kinetic_energy": "P 77%, Sn 20%", "motion": "stretches Sn–P antisymmetrically"}, {"frequency_cm-1": 279, "symmetry": "B3u (∥ a)", "relative_intensity": 11, "raman_active": false, "kinetic_energy": "P 99%", "motion": "stretches Sn–P symmetrically"}, {"frequency_cm-1": 281, "symmetry": "Au", "relative_intensity": null, "raman_active": false, "kinetic_energy": "P 99%", "motion": "stretches Sn–P symmetrically"}, {"frequency_cm-1": 283, "symmetry": "B1u (∥ c)", "relative_intensity": 45, "raman_active": false, "kinetic_energy": "P 74%, Sn 21%", "motion": "stretches Sn–P antisymmetrically"}, {"frequency_cm-1": 289, "symmetry": "B3g", "relative_intensity": null, "raman_active": true, "kinetic_energy": "P 89%", "motion": "stretches Sn–P symmetrically"}, {"frequency_cm-1": 293, "symmetry": "Ag", "relative_intensity": null, "raman_active": true, "kinetic_energy": "P 86%", "motion": "stretches Sn–P symmetrically"}, {"frequency_cm-1": 304, "symmetry": "B2u (∥ b)", "relative_intensity": 13, "raman_active": false, "kinetic_energy": "P 75%, Sn 18%", "motion": "stretches Sn–P antisymmetrically"}]}, "structure": {"cell": {"a": 20.296, "b": 6.809, "c": 16.146}, "sites": [["Cs", "8f", 0, 0.2245, 0.1823], ["Cs", "16g", 0.1674, 0.2228, 0.8239], ["Na", "8d", 0.0805, 0, 0], ["Na", "8d", 0.2451, 0, 0], ["Sn", "8d", 0.4121, 0, 0], ["P", "8f", 0, 0.2015, 0.4164], ["P", "16g", 0.1577, 0.2192, 0.5924]], "relaxed_in": "r²SCAN+rVV10", "starting_structure": "a calculated one from the Materials Project"}, "ground_state": {"method": "r²SCAN+rVV10", "program": "dft", "energy_above_hull_meV_per_atom": 0, "magnetic_order": "none"}, "notes_on_the_results": {"notes": ["The Born charges, as means over directions and each element's atoms, are 1.22 for Cs, 0.90 for Na, 2.15 for Sn and −2.54 for P. A line's dipole needn't follow from the mean Born charges, since their principal values run from 0.91 to 1.46 for Cs, from 0.45 to 1.45 for Na, from 0.99 to 3.14 for Sn and from −3.44 to −1.67 for P."]}, "run_times": {"this_property": ["r²SCAN+rVV10 finite-difference Γ-point phonons with their ground state (36 atoms, 16 k-points): 5.5 min on 16 vCPUs (Intel Xeon).", "r²SCAN DFPT permittivity and Born charges with their ground state (36 atoms, 16 k-points, further k-points of its own for the field's response): 2.4 min on 16 vCPUs (Intel Xeon).", "Together these used 2.1 vCPU-hours."]}}